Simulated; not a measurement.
{"formula": "Ta8Nb3", "space_group": "C2/m", "property": "electric field gradients and quadrupole couplings", "method": {"name": "r²SCAN", "program": "dft", "known_error": "In our tests on 74 crystals, 83 quadrupole couplings of various elements lay typically 10% from the measured ones, and within 25% four times in five, though small ones can be far off."}, "notes": ["Spin–orbit coupling is left out, which can move the gradients at and beside Ta. In our tests it moved some heavy elements' by next to nothing, and Bi's in Bi₂Se₃ by over half."], "caution": "Some of these results are doubtful; see the notes after them.", "values": {"sites": null}, "structure": {"cell": {"a": 15.496, "b": 4.672, "c": 5.48, "beta": 90.12}, "sites": [["Ta", "4i", 0.0914, 0, 0.4511], ["Ta", "4i", 0.1814, 0, 0.9093], ["Ta", "4i", 0.2745, 0, 0.3674], ["Ta", "4i", 0.456, 0, 0.2695], ["Nb", "2a", 0, 0, 0], ["Nb", "4i", 0.362, 0, 0.8188]], "relaxed_in": "r²SCAN", "starting_structure": "a guess, made by putting other elements into another crystal's structure, and relaxing or resizing it with learned potentials"}, "ground_state": {"method": "r²SCAN", "program": "dft", "energy_above_hull_meV_per_atom": 7, "magnetic_order": "none"}, "notes_on_the_results": {"notes": ["The gradients are for atoms at rest. Vzz is the tensor's principal value of largest size, in 10²¹ V/m², and η its asymmetry. C_Q is the size of eQVzz/h, for ⁹³Nb, which has spin 9/2 and Q = −320 mb (Stone, IAEA, INDC(NDS)-0833, 2021). A site's number counts its element's sites in the structure's order. None is given as a value, since a gradient at Nb didn't settle.", "The gradient at Nb1 didn't settle, since its Vzz of about +0.31 changes by 0.17 on a coarser mesh of k-points.", "The gradient at Nb2 didn't settle, since its Vzz of about −0.17 changes by 0.13 on a coarser mesh of k-points.", "Vzz at other sites: Ta1 −2.61, Ta2 −3.53 (with η = 0.93, so of unsure sign), Ta3 +2.44, Ta4 +0.50. Vzz at Ta4 is unsure, since it changes much with the k-points.", "At another element's site that isn't called unsure, a coarser mesh of k-points may change the gradient by up to a quarter, or by 0.04 × 10²¹ V/m² where it is small."]}, "run_times": {"this_property": ["r²SCAN single point with electric field gradients, 2 runs (11 atoms): 12 s (480 k-points) and 18 s (972 k-points) on 16 vCPUs (AMD EPYC)."]}}